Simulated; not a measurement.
{"film": "amorphous In–Zn oxide (In:Zn = 1:1)", "defect": "none", "method": "Plane-wave PAW DFT in VASP 6.6.1, with the potentials In_d, Ga_d_GW, Zn, O and H, at 450 eV, in a periodic amorphous cell of about 72 metal atoms, made self-consistent at the one k-point (¼, ¼, ¼). Each run begins with a rough one in PBEsol, which in a charged cell gives a BRMIX warning, as it starts from neutral atoms. Every run is a single point at a structure that r²SCAN relaxed in our DFT code, in a cell that a learned potential had quenched. r²SCAN and LAK are meta-GGAs, and HSE06 is a screened hybrid. A shift is a core electron's binding energy, as XPS sees it, less its element's mean in the perfect cell. An initial-state shift has no hole, and is that of the depth of r²SCAN's 1s level, for the metals too. A shift with the hole comes from the cost in total energy of taking an electron from one atom's O 1s, In 3d, Ga 2p or Zn 2p shell and out of the cell, while the valence electrons relax, without spin, and the atoms and the other core electrons are held. That cost less the 1s level's depth is set against its mean over eight O, or two atoms of that metal, drawn at random from the perfect cell, and the difference is added to the initial-state shift. So a cell's drawn atoms of one element have the same mean shift in every method, and the methods' agreement on the metals is partly by construction. The crystals were relaxed in r²SCAN in VASP, and then run likewise. In, Ga and Zn count as bonded to O within 2.65, 2.35 and 2.5 Å, and to H within 2.45, 2.2 and 2.25, and H to O within 1.3.", "film's_making": "The film is modelled by 7 cubic, periodic and stoichiometric cells of 162 atoms, with no surface and no hydrogen of their own. A learned potential cooled each from a melt, at 10 K/ps from 1,900 to 700 K, at no pressure. 5 more of this film's cells were dropped for beginning to crystallise. r²SCAN relaxed the cells to zero pressure, though a cube keeps a shear stress of about 1 GPa, and aged them: it put a vacancy (neutral, and +2) or a proton at each O, or a hydride beside each metal atom, relaxed, undid that and relaxed again, and kept any form that was over 0.04 eV lower with no O–O or metal–metal bond. A wider search can still find lower ones. A sputtered or ALD film isn't made so, and its structure may differ.", "known_errors": "An initial-state shift can have the wrong sign beside a defect: in our first 450 or so defects, r²SCAN's hole added 0.4 to 1.0 eV at a hydroxyl, and took 0.3 to 1.0 eV from a metal with trapped electrons, 0.2 ± 0.1 from a hydride's metal and 0.1 ± 0.2 from an O beside a vacancy. Beside a charged defect that was alone, with no free carriers, the shifts would be roughly 0.2 eV higher for each positive charge and lower for each negative one, which can be 100% of them, and that isn't added. The few drawn atoms leave the zero of the shifts with a hole unsure by about 0.04 eV, or 8% of a shift of 0.5 eV. In five defects' cells, a cutoff of 600 eV or four k-points moved r²SCAN's shifts by at most 0.01 eV, or 2% of their mean size. Between gases, such shifts were within about 5% of those of PySCF with all electrons, though each metal had only two or three gases. No larger cell was tried, and no second code has repeated a film.", "lab_check": "Against hydroxyls' measured O 1s shifts in eight crystalline hydroxides and oxyhydroxides, r²SCAN's were 14% (0.16 eV) off on average, mostly too small, which passes our bar of 25%. LAK's and HSE06's were 12% off. In amorphous InGaZnO₄, ZnGa₂O₄ and ZnAl₂O₄, seven separations of O 1s from a metal's line, less the same in that metal's own oxide, were 92% (0.23 eV) off in r²SCAN, which misses that bar, though the sources themselves scatter by 0.1 to 0.3 eV. The shifts of metal–metal bonds in GaSe and InSe had the right sign and were 33% too small, but are too few for a test. No shift at a vacancy or a hydride was checked.", "series": "XPS shifts: perfect cells of amorphous In–Zn oxide (In:Zn = 1:1)", "cell": {"name": "cell 3", "atoms": "In36 Zn36 O90", "side_Å": 12.68, "film's_density_g/cm³": 6.32}, "atoms": [{"line": "In 3d of atom 9", "neighbours": "O at 2.12, 2.12, 2.12, 2.18, 2.28 and 2.62 Å; nearest metal Zn at 3.24 Å", "initial-state_shift_in_r²SCAN_eV": 0.34, "shift_with_the_hole_eV": {"r²SCAN": 0.41, "LAK": 0.39, "HSE06": 0.4}}, {"line": "In 3d of atom 25", "neighbours": "O at 2.11, 2.16, 2.18, 2.30, 2.45 and 2.47 Å; nearest metal Zn at 2.95 Å", "initial-state_shift_in_r²SCAN_eV": 0.68, "shift_with_the_hole_eV": {"r²SCAN": 0.62, "LAK": 0.64, "HSE06": 0.63}}, {"line": "Zn 2p of atom 41", "neighbours": "O at 2.04, 2.04, 2.04, 2.08 and 2.15 Å; nearest metal In at 2.99 Å", "initial-state_shift_in_r²SCAN_eV": -0.14, "shift_with_the_hole_eV": {"r²SCAN": -0.08, "LAK": -0.08, "HSE06": -0.08}}, {"line": "Zn 2p of atom 62", "neighbours": "O at 1.98, 1.98, 2.00 and 2.04 Å; nearest metal Zn at 2.85 Å", "initial-state_shift_in_r²SCAN_eV": 0.03, "shift_with_the_hole_eV": {"r²SCAN": -0.03, "LAK": -0.03, "HSE06": -0.03}}, {"line": "O 1s of atom 72", "neighbours_(and_how_many_O_each_metal_has)": "Zn at 1.91 Å (4 O), In at 2.15 Å (5 O), In at 2.19 Å (6 O), In at 2.20 Å (6 O)", "initial-state_shift_in_r²SCAN_eV": 0.23, "shift_with_the_hole_eV": {"r²SCAN": 0.22, "LAK": 0.23, "HSE06": 0.25}}, {"line": "O 1s of atom 89", "neighbours_(and_how_many_O_each_metal_has)": "Zn at 1.93 Å (5 O), Zn at 1.98 Å (4 O), Zn at 2.01 Å (4 O), In at 2.25 Å (6 O)", "initial-state_shift_in_r²SCAN_eV": -0.1, "shift_with_the_hole_eV": {"r²SCAN": -0.11, "LAK": -0.13, "HSE06": -0.13}}, {"line": "O 1s of atom 94", "neighbours_(and_how_many_O_each_metal_has)": "Zn at 1.93 Å (5 O), In at 2.12 Å (6 O), In at 2.15 Å (6 O), In at 2.27 Å (6 O)", "initial-state_shift_in_r²SCAN_eV": -0.18, "shift_with_the_hole_eV": {"r²SCAN": -0.13, "LAK": -0.14, "HSE06": -0.13}}, {"line": "O 1s of atom 95", "neighbours_(and_how_many_O_each_metal_has)": "Zn at 1.93 Å (4 O), Zn at 1.96 Å (4 O), Zn at 2.01 Å (4 O), In at 2.22 Å (6 O)", "initial-state_shift_in_r²SCAN_eV": -0.21, "shift_with_the_hole_eV": {"r²SCAN": -0.15, "LAK": -0.17, "HSE06": -0.18}}, {"line": "O 1s of atom 97", "neighbours_(and_how_many_O_each_metal_has)": "Zn at 1.98 Å (4 O), Zn at 1.99 Å (4 O), In at 2.12 Å (6 O), In at 2.38 Å (6 O)", "initial-state_shift_in_r²SCAN_eV": 0.01, "shift_with_the_hole_eV": {"r²SCAN": -0.06, "LAK": -0.05, "HSE06": -0.07}}, {"line": "O 1s of atom 101", "neighbours_(and_how_many_O_each_metal_has)": "Zn at 1.87 Å (4 O), Zn at 2.01 Å (5 O), In at 2.18 Å (6 O), In at 2.18 Å (6 O)", "initial-state_shift_in_r²SCAN_eV": 0.44, "shift_with_the_hole_eV": {"r²SCAN": 0.49, "LAK": 0.5, "HSE06": 0.51}}, {"line": "O 1s of atom 120", "neighbours_(and_how_many_O_each_metal_has)": "Zn at 1.95 Å (4 O), Zn at 2.04 Å (4 O), In at 2.21 Å (5 O), In at 2.23 Å (6 O)", "initial-state_shift_in_r²SCAN_eV": -0.09, "shift_with_the_hole_eV": {"r²SCAN": -0.16, "LAK": -0.16, "HSE06": -0.17}}, {"line": "O 1s of atom 139", "neighbours_(and_how_many_O_each_metal_has)": "Zn at 1.97 Å (4 O), In at 2.17 Å (6 O), In at 2.17 Å (6 O), In at 2.22 Å (5 O)", "initial-state_shift_in_r²SCAN_eV": -0.06, "shift_with_the_hole_eV": {"r²SCAN": -0.07, "LAK": -0.05, "HSE06": -0.05}}], "initial-state_shifts_of_all_its_atoms_in_r²SCAN_eV": {"In": {"atoms": 36, "standard_deviation": 0.31, "least": -0.46, "most": 0.68, "mean_by_neighbours,_where_three_or_more_have_them": {"the 15 with 5 O": 0.12, "the 21 with 6 O": -0.09}}, "Zn": {"atoms": 36, "standard_deviation": 0.32, "least": -0.65, "most": 0.85, "mean_by_neighbours,_where_three_or_more_have_them": {"the 26 with 4 O": 0.06, "the 10 with 5 O": -0.16}}, "O": {"atoms": 90, "standard_deviation": 0.3, "least": -0.78, "most": 0.83, "mean_by_neighbours,_where_three_or_more_have_them": {"the 6 with In2Zn": -0.23, "the 23 with In2Zn2": 0.03, "the 27 with In3Zn": 0.04, "the 8 with In4": 0.23, "the 18 with InZn3": -0.09, "the 3 with Zn4": -0.04}}}, "mean_binding_energy_of_O_1s_less_a_metal_line's,_less_the_same_in_its_crystalline_oxide_eV": {"In 3d, against In₂O₃": {"r²SCAN": 0.04, "LAK": -0.02, "HSE06": -0.03}, "Zn 2p, against ZnO": {"r²SCAN": -0.5, "LAK": -0.52, "HSE06": -0.46}}, "mean_seconds_for_one_hole_on_16_vCPUs,_with_the_last_two_starting_from_r²SCAN's_orbitals": {"the start in PBEsol": 266, "r²SCAN": 511, "LAK": 558, "HSE06": 2172}, "run_times": ["r²SCAN ground state, with core levels and field gradients, in VASP (162 atoms): 647 s on 16 vCPUs (AMD EPYC).", "single points with a core hole in r²SCAN, then LAK, then HSE06, in VASP, 12 runs (162 atoms): 1,935 to 5,017 s each on 16 vCPUs (AMD EPYC, Intel Xeon).", "LAK ground state, with core levels and field gradients, in VASP (162 atoms): 721 s on 16 vCPUs (Intel Xeon).", "HSE06 ground state, with core levels and field gradients, in VASP (162 atoms): 1,443 s on 16 vCPUs (Intel Xeon)."]}